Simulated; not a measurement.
{"property": "adsorption energy", "adsorbate": "SiHCl3", "adsorbate_name": "trichlorosilane", "adsorbate_formula": "HCl3Si", "surface": "bare Pd(111)", "series": ["Adsorption of the chlorosilanes on bare Pd(111), changing the number of Cl", "Adsorption of SiHCl3 on the close-packed faces of bare metals, changing the metal"], "definition": "The energy of the slab with one adsorbate, less those of the relaxed clean slab and the free adsorbate, so that a negative one means binding. It has no zero-point, thermal or spin–orbit term.", "method": "Plane-wave PAW DFT, with a dipole correction and Gaussian smearing of 0.2 eV, extrapolated to none. r²SCAN+rVV10 relaxed the slabs at a cutoff of 570 eV with a shifted 2×2 mesh, and their energies are single points with a shifted 3×3 mesh. rev-vdW-DF2 and vdW-DF2 each relaxed the lowest structure and its references again, with no search of its own (so a looser form may be lower in it) and with the slab scaled to its own lattice, at 510 eV (570 for vdW-DF2). The free adsorbate is in a box, at Γ with 0.01 eV of smearing. The DFT code's cutoffs are the middle of a smooth edge, and its single points have its search for lower electronic states. The slab's runs have no spin, though r²SCAN+rVV10 would lower the clean one's free energy at this smearing by 0.43 eV by making it magnetic, which is probably an artefact.", "slab": "The slab was cut from the bulk crystal, with 4 atomic layers. The lowest 2 are held at the bulk's places. Its cell has 64 Pd, and one adsorbate on one side, which is 0.95 per nm².", "search": "The learned potential PET-MAD with D3 and another learned potential proposed poses from 208 starts and 48 further moves. DFT took a few steps in 12 trials, and went on to relax 6. The search was for the whole molecule, and didn't look for its reactions, whose products may lie much lower. Starts were put in contact, so a barrier may lie between the gas and a structure here.", "known_errors": "Against 16 measured energies of NH₃ and small organic molecules on Cu, Ag, Au and Pt, r²SCAN+rVV10 failed our check. It missed them by 0.22 eV on average (31% of their mean), always binding too strongly, and changes between like cases by 0.22 eV (42%). The other methods' errors in the energies were 11% in rev-vdW-DF2, 34% in vdW-DF2 and 55% in RPBE (4 cases). None of those adsorbates had Cl or Si. Against the RPA on its own structures, on Cu, Ru, Mo and TiN, r²SCAN+rVV10 bound molecules more strongly by 0.42 eV on average (44%, in 38 cases), and atoms and radicals by 0.45 eV (12%, in 17). rev-vdW-DF2 did so by 21% and 13%. In 70 random cases, two searches that were at least as thorough as this one differed by over 0.05 eV in five (by up to 1.2 eV, or about 50%), and in a sixth only one of them found a minimum with the molecule whole. So a lower structure is missed in a few per cent or more. In 25 cases, 1.3 to 2 times the area moved the energy by 0.02 eV on average (1%), and 0.19 at most. On ten metallic faces two more held layers moved CO's and O's energies by 0.06 eV on average (2%), and by 0.13 at most.", "adsorption_energy_eV": {"r²SCAN+rVV10": -0.85, "rev-vdW-DF2": -0.61, "vdW-DF2": -0.49}, "agreement": "The 3 functionals agree on the sign. They span 0.36 eV, or 42% of r²SCAN+rVV10's value.", "lower_product_from_another_start": {"about": "So in r²SCAN+rVV10 the whole adsorbate is at best metastable. The barrier to this wasn't calculated and may be high, and other products may lie lower.", "binding": "It is split into Cl3Si (bonded to the surface's Pd) and H (bonded to the surface's Pd). Within the adsorbate 1 Si–H bond opened.", "energy_from_the_same_zero_eV": {"r²SCAN+rVV10": -2.62, "rev-vdW-DF2": -2.22, "vdW-DF2": -1.11}}, "log10_of_the_desorption_rate_per_s": {"about": "Only an estimate, which takes the binding energy for the barrier. Its prefactor of 1e16 per second is assumed, and could be off by two or three powers of ten. Each 0.1 eV of error in the energy is about another, and r²SCAN+rVV10 mostly binds too strongly, so the true rate is probably higher, and may lie outside the range. A reaction may come first.", "150 °C": {"r²SCAN+rVV10": 6, "range_over_the_functionals": [6, 10]}, "300 °C": {"r²SCAN+rVV10": 9, "range_over_the_functionals": [9, 12]}}, "in_r²SCAN+rVV10": {"geometry": {"about": "A bond here is a distance within 0.4 Å of the sum of two covalent radii, or 0.3 Å with H, and a partial one within about 0.7 Å.", "binding": "Its Cl is near enough to the surface's Pd for a long or partial bond.", "bonds_to_the_surface": {"adsorbate Cl (which had bonds to 1 Si) to surface Pd": {"ang": [2.82], "bond_index_ICOBI": [0.07]}}, "height_of_its_lowest_Cl_over_the_outermost_Pd_ang": 2.82, "its_most_changed_bonds_free_and_adsorbed_ang": {"Si–Cl": [[2.03, 2.037], [2.03, 2.037], [2.03, 2.037]], "Si–H": [[1.466, 1.466]]}, "largest_move_in_the_slab_but_for_H_ang": {"Pd": 0.03}, "shortest_distance_to_its_periodic_images_ang": 7.67}, "parts_of_the_energy_eV": {"straining_the_slab": 0.01, "straining_the_adsorbate": 0.0, "joining_the_two_in_those_shapes": -0.86}, "rVV10's_term_within_the_whole_eV": -0.49, "bader_charges_e": {"net_on_the_adsorbate's_atoms": 0.03, "at_its_closest_bonds_before_and_after": {"adsorbate Cl (which had bonds to 1 Si)": [-0.77, -0.75], "surface Pd": [-0.03, 0.0]}}, "dipole_of_the_free_adsorbate_debye": 0.76, "work_function_clean_and_covered_eV": [5.33, 4.44], "d_band_centre_of_the_clean_site_from_the_fermi_level_eV": {"Pd": -1.82}, "vibrations": {"about": "Harmonic and unscaled. The slab is fixed. Modes against the surface are rough, and those under 100 cm⁻¹ aren't listed.", "free_per_cm": [2303, 805, 803, 595, 593, 489, 250, 173, 173], "adsorbed_per_cm": [2300, 770, 770, 567, 567, 472, 237, 168, 168], "change_of_zero_point_energy_on_adsorption_eV": 0.01}, "structure": {"about": "In Å, from the slab's nearest atom, with z along the outward normal.", "cell_ang": [[11.004, 0.0, 0.0], [-5.502, 9.529, 0.0], [0.0, 0.0, 28.0]], "adsorbate": ["Si -1.38 0.80 3.47", "H -1.38 0.80 4.93", "Cl -3.05 -0.16 2.80", "Cl 0.28 -0.17 2.80", "Cl -1.38 2.72 2.80"], "nearest_atoms_of_the_slab": ["Pd 0.00 0.00 0.00", "Pd -1.39 2.41 0.00", "Pd -2.78 0.00 0.00", "Pd 1.37 -2.38 -0.03", "Pd 2.75 0.01 -0.03", "Pd -4.15 -2.39 -0.03", "Pd -0.01 4.78 -0.03", "Pd -5.53 0.01 -0.03", "Pd -2.77 4.78 -0.03", "Pd -1.39 -2.39 -0.03"]}}, "as_the_other_functionals_relaxed_it": {"rev-vdW-DF2": {"lattice_longer_by_percent": 0.6, "distance_from_its_Cl_to_Pd_ang": 2.91}, "vdW-DF2": {"lattice_longer_by_percent": 5.1, "binding": "No atom of it is within bonding distance of the surface, and it has no ordinary hydrogen bond.", "distance_from_its_Cl_to_Pd_ang": 3.29}}, "orbital_levels_from_the_vacuum_eV": {"about": "An empty level within 1.2 eV of the vacuum is left out.", "r²SCAN+rVV10": {"free_adsorbate": {"highest_filled": -8.33}}}, "runs_below": "They are those on the slab with its adsorbate, and any that ran out of memory. The references' had like inputs, and are left out with their warnings. The first steps were stopped after six on purpose, which the DFT code can call a failure.", "run_times": ["relaxations with a learned potential, and not DFT (69 atoms): 12 s on one shared H100.", "search for poses with the learned potential PET-MAD-S 1.6.0 and D3 (69 atoms): 639 s on 16 vCPUs (Intel Xeon).", "r²SCAN+rVV10 first steps from several poses in the DFT code, 4 runs (69 atoms): 505 to 2,658 s each on 8 vCPUs (Intel Xeon).", "r²SCAN+rVV10 relaxation, 4 runs (69 atoms): 153 to 679 s each on 8 vCPUs (AMD EPYC, Intel Xeon).", "r²SCAN+rVV10 forces at displaced structures, for vibrations, in the DFT code (69 atoms): 5,045 s on 8 vCPUs (Intel Xeon).", "r²SCAN+rVV10 single point, 2 runs (69 atoms): 295 to 1,281 s each on 8 vCPUs (AMD EPYC, Intel Xeon).", "rev-vdW-DF2 relaxation, 2 runs (69 atoms): 144 to 153 s each on 8 vCPUs (AMD EPYC).", "rev-vdW-DF2 single point, 2 runs (69 atoms): 118 to 164 s each on 8 vCPUs (Intel Xeon).", "vdW-DF2 relaxation, 2 runs (69 atoms): 421 to 853 s each on 8 vCPUs (Intel Xeon).", "vdW-DF2 single point, 2 runs (69 atoms): 69 to 131 s each on 16 vCPUs (AMD EPYC, Intel Xeon)."]}